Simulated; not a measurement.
{"formula": "CdZnTe2", "space_group": "P-4m2", "property": "point defect", "of": {"defect": "Zn on Cd's site"}, "method": {"name": "HSE06 supercell at one k-point, with the atoms held where r²SCAN+rVV10 left them after a search in PBEsol, and corrected for its size", "program": "VASP 6.6.1, with our DFT code for the band gap and the permittivities, and pydefect 0.10.1 for the correction", "known_error": "This sort of defect wasn't checked systematically, but donors' levels deeper than 0.1 eV were 0.3 eV from measured ones on average, and anion vacancies' 0.5 eV."}, "notes": ["Charges from +2 to −2 were calculated, in a supercell of 48 atoms whose images lie 11.8 Å apart. There, at one mean-value k-point, away from Γ, VASP relaxed 13 defect structures with PBEsol, and then, with r²SCAN+rVV10, the best at each charge that the defect held. A relaxation stops, often at its first step in the second functional, once it is predicted to gain under 4 meV more in the first or 8 meV in the second, and that gain is counted. One that runs out of steps may have up to 50 meV left. The size correction (after Kumagai and Oba) uses a static permittivity of 10.4 to 10.6 by axis.", "An electron that might trap itself beside it wasn't sought. Only the nearest neighbours are listed, so longer bonds may be left out.", "The remaining notes are on the crystal's structure and ground state.", "The gap in r²SCAN+rVV10 is typically 20 to 30% too narrow, by our tests.", "With spin–orbit coupling a gap in r²SCAN+rVV10 is usually too narrow, so it needn't be nearer the real one than the gap without."], "values": {"host_band_gap_eV": 1.82, "stable_charges": [0], "transition_levels": []}, "structure": {"cell": {"a": 4.436, "c": 6.346}, "sites": [["Cd", "1a", 0, 0, 0], ["Zn", "1c", 0.5, 0.5, 0.5], ["Te", "2g", 0, 0.5, 0.2705]], "relaxed_in": "r²SCAN+rVV10", "starting_structure": "an ordered model of a disordered alloy, made by putting other elements into a structure from the Materials Project or the Crystallography Open Database and relaxing it with the learned potential PET-OMat"}, "ground_state": {"method": "r²SCAN+rVV10", "program": "our DFT code", "energy_above_hull_meV_per_atom": 12, "magnetic_order": "none"}, "notes_on_the_results": {"notes": ["VASP then ran HSE06 on one of the defect's structures and on the perfect cell, with the atoms held. Those are the states that were stable in r²SCAN or might become so, and the hybrid hasn't tested any other charge. The valence-band top is the perfect cell's highest level, moved by r²SCAN's step from its k-point to the true top, and the gap of 1.8 eV is HSE06's by our DFT code. These values leave out spin–orbit coupling, which narrows the ground state's gap by 0.27 eV.", "The defect is neutral at every Fermi level, with no level found in the gap. No positive state was found to be stable in the gap. No negative state was found to be stable in the gap.", "Counting from the valence-band top, the study from r²SCAN+rVV10's energies, in the same gap, has no level in the gap.", "At a charge of 0, it has 4 Te at 2.66 Å, where Cd had 4 Te at 2.80 Å.", "The remaining notes are on the crystal's structure and ground state.", "Another structure of this formula, one from the Materials Project in space group I-42d, lies 8 meV per atom below the crystal."]}, "run_times": {"this_property": ["Our DFT code, r²SCAN single point, 2 runs (4 atoms): 5 s (72 k-points) and 7 s (294 k-points) on 4 vCPUs (AMD EPYC).", "Our DFT code, r²SCAN single point with band energies, 3 runs (4 atoms): from 4 s (72 k-points, bands at 13 k-points) to 10 s (72 k-points, bands at 66 k-points) on 4 vCPUs (AMD EPYC), summing to 18 s.", "Our DFT code, HSE06 single point with band energies (4 atoms, 108 k-points, bands at 2 k-points): 22 s on 16 vCPUs (Intel Xeon).", "Our DFT code, r²SCAN DFPT Γ-point phonons, permittivity and Born charges with their ground state (4 atoms, 245 k-points, 700-point k-mesh for the density and further k-points of its own for the field's response): 1.8 min on 4 vCPUs (Intel Xeon Platinum 8375C).", "pydefect, finite-size charge corrections, 13 runs: 1 to 2 s each on 4 vCPUs (AMD EPYC), summing to 19 s.", "Its runs, timed or not, include those on the perfect crystal, and the semilocal search for the defect's structures."]}}